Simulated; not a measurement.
{"formula": "CuSe4S2Br2", "space_group": "P-1", "property": "magnetic ordering temperature, exchange couplings and magnons", "method": {"name": "r²SCAN+rVV10 fit to collinear orders' energies, with a classical Monte Carlo", "program": "The DFT code and UppASD 6.0.2", "known_error": "Our tests had too few crystals with such spins to give its error."}, "notes": ["The couplings are from the energies of collinear orders, with the relaxed crystal held. 16 runs were made, in cells of up to 36 atoms. The k-meshes have 24 to 48 points.", "The Curie–Weiss temperature is much rougher than an ordering temperature, and can have the wrong sign where couplings compete.", "With the same couplings, quantum spins S would have mean-field and Curie–Weiss temperatures (S + 1)/S times as large as these classical ones.", "The remaining notes are on the crystal's structure and ground state.", "r²SCAN binds monovalent Cu in halides too weakly against divalent Cu and the metal, by 0.3 to 0.5 eV for each Cu atom in our tests against measurement. So it makes the real CuCl, CuBr and CuI unstable, and halides with less Cu too stable.", "Without a U, the gap in r²SCAN+rVV10 of a compound with moments on an open d shell can be several times too narrow.", "r²SCAN+rVV10 can choose the wrong magnetic order, or give one to a crystal that really has none."], "caution": "Some of these results are doubtful; see the notes after them.", "structure": {"cell": {"a": 4.105, "b": 7.665, "c": 7.909, "alpha": 65.95, "beta": 87.22, "gamma": 83.97}, "sites": [["Cu", "1a", 0, 0, 0], ["Se", "2i", 0.1537, 0.2328, 0.4775], ["Se", "2i", 0.1634, 0.7208, 0.2792], ["S", "2i", 0.069, 0.5141, 0.7557], ["Br", "2i", 0.4351, 0.8636, 0.8565]], "relaxed_in": "r²SCAN+rVV10", "starting_structure": "a calculated one, made by putting other elements into a structure from the Materials Project or the Crystallography Open Database and relaxing it with the learned potential PET-OMat"}, "values": {"neel_temperature_K": null}, "ground_state": {"method": "r²SCAN+rVV10", "program": "dft", "energy_above_hull_meV_per_atom": 33, "magnetic_order": "antiferromagnetic"}, "notes_on_the_results": {"notes": ["The fit is too poor for any of the figures below to be given as a value. Such a misfit comes from couplings of more than two spins, from orbitals that are filled differently in different orders, or from longer couplings than could be fitted.", "They are fitted to E = −Σ J e·e over pairs of unit vectors, so a positive J favours parallel spins. There are 5 couplings, out to 8.3 Å, which take in those of longer bonds. Of the couplings, 3 are too small to tell from none, and taken as none. The fit misses the energies by 0.87 meV per spin, where those energies span 7.3 meV per spin. The spins are Cu 1.0 μB, by the orders' net moments.", "The chief couplings in meV, each with the first atom's number of such neighbours and how their spins lie: Cu–Cu −0.83 (2 at 7.66 Å, opposed), −1.78 (2 at 8.31 Å, opposed).", "All of one atom's couplings add up to: Cu +5.22 meV. In such a sum each counts as positive where it favours this order. In the model, parallel spins lie 5.2 meV per spin above this order, with the structure held.", "In the model this order is stable against every small turn, so no spiral, canting or other order lies lower.", "In a classical Monte Carlo (UppASD) it orders at 8.1 K, against 20 K in mean field. In one direction its order has next to no stiffness, since its layers or chains are hardly coupled or since couplings cancel, and a lone layer or chain of such spins never quite orders. So the Monte Carlo's figure is only an estimate: the temperature at which the order spreads across the finite sample that was simulated, or across one of its layers. Whether and where the real crystal orders would depend on its anisotropy and on quantum fluctuations, which are left out. The Curie–Weiss temperature is −20 K for these classical spins.", "Magnons, by UppASD's linear spin-wave theory without anisotropy: their band is 10 meV wide, and long waves travel at 12 km/s in the fastest direction. The long waves' speed in the slowest direction couldn't be settled. But the long waves depend too much on distant couplings for that to be given as a value.", "The remaining notes are on the crystal's structure and ground state.", "The crystal's relaxation moved far from the starting structure."]}, "run_times": {"this_property": ["r²SCAN+rVV10 single point, 16 runs (spin-polarised): from 17 s (18 atoms, 42 k-points) to 48 s (36 atoms, 24 k-points) on 16 vCPUs (Intel Xeon), summing to 7.4 min.", "UppASD, classical Heisenberg Monte Carlo temperature scan with the model's ground state and spin waves (2 spins and 4 couplings per cell, supercells of some thousands of spins): 40 s on 16 vCPUs (AMD EPYC).", "Together these used 2.2 vCPU-hours."]}}